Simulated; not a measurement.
{"formula": "Cu3AsS4", "space_group": "P-43m", "property": "Seebeck coefficient against doping and temperature", "of": {"carriers": "holes"}, "method": {"name": "Boltzmann equation at a constant relaxation time, on r²SCAN's bands with spin–orbit coupling", "program": "The DFT code and BoltzTraP2 26.3.1", "known_error": "In our tests on six undoped semimetals at 300 K, it had the wrong sign in four, and missed the measured coefficients by 9 to 177 μV/K. In later tests with the DFT code on ScAs and WSi₂, whose bands overlap by over 1 eV, it had the right signs, and missed their small coefficients by up to 7 μV/K. Our only test on a doped crystal whose bands overlap by over 0.1 eV in r²SCAN was Cu₃SbSe₄, which is really a semiconductor, and there it missed measured coefficients by up to 340 μV/K."}, "notes": ["BoltzTraP2 interpolated the bands from 583 k-points that symmetry leaves distinct, and misses further points near the edges by about 2 meV.", "Each mass is that of one parabolic band with as many holes and the same conductivity or Seebeck coefficient. Those are of the holes alone, and count the undoped crystal's own among them.", "While one sign of carrier conducts, the coefficient depends on how the relaxation time changes with energy, and not on its length. The second set of values has scattering in proportion to the density of states, which in doped crystals missed measurements by more, nearly always falling short, and sometimes had the wrong sign. Among undoped semimetals it had the measured sign in CoSi, NbP, NbAs, TaAs and ScAs, but on r²SCAN's bands not in Fe₂VAl.", "Doping only moves the Fermi level in the static crystal's bands, which is crude at 10²¹ per cm³. Phonon drag and polarons are left out, and whether the crystal can be so doped or so heated isn't calculated.", "The remaining notes are on the crystal's structure and ground state.", "A real form can lie above another if it is made at high pressure or temperature. DFT can also misrank two forms, as r²SCAN puts rutile above anatase, and hcp Co above bcc.", "r²SCAN puts Cu's and Ag's filled d levels too high, so such a compound's gap is typically 0.6 to 1.1 eV too narrow, and can close."], "caution": "Some of these results are doubtful; see the notes after them.", "structure": {"cell": {"a": 5.259}, "sites": [["Cu", "3c", 0, 0.5, 0.5], ["As", "1a", 0, 0, 0], ["S", "4e", 0.2525, 0.2525, 0.2525]], "relaxed_in": "r²SCAN", "starting_structure": "a calculated one from the Materials Project"}, "values": {"net_doping_per_cm3": [1e+18, 1e+19, 1e+20, 1e+21], "seebeck_coefficient_microvolt_per_K": {"300 K": [22, 22, 22, 21], "600 K": [38, 38, 38, 40], "900 K": [43, 43, 44, 49]}, "seebeck_coefficient_with_scattering_by_density_of_states_microvolt_per_K": {"300 K": [2, 2, 2, 2], "600 K": [-16, -16, -15, -9], "900 K": [-27, -27, -26, -22]}, "conductivity_over_relaxation_time_1e18_per_ohm_m_s": {"300 K": [91, 91, 93, 110], "600 K": [92, 92, 93, 110], "900 K": [94, 94, 95, 110]}, "undoped_seebeck_coefficient_microvolt_per_K": {"300 K": 22, "600 K": 38, "900 K": 43}, "undoped_seebeck_coefficient_with_scattering_by_density_of_states_microvolt_per_K": {"300 K": 2, "600 K": -16, "900 K": -27}, "undoped_conductivity_over_relaxation_time_1e18_per_ohm_m_s": {"300 K": 91, "600 K": 92, "900 K": 94}, "undoped_carriers_of_each_sign_per_cm3": {"300 K": 1.1e+21, "600 K": 1.2e+21, "900 K": 1.3e+21}, "fermi_level_below_the_valence_band_top_eV": {"300 K": [0.15, 0.15, 0.15, 0.22], "600 K": [0.14, 0.14, 0.14, 0.2], "900 K": [0.12, 0.12, 0.13, 0.19]}, "conductivity_mass_in_electron_masses": {"300 K": [0.7, 0.71, 0.71, 0.76], "600 K": [0.75, 0.75, 0.75, 0.8], "900 K": [0.82, 0.82, 0.83, 0.88]}, "seebeck_mass_in_electron_masses": {"300 K": [2.2, 2.2, 2.2, 2.2], "600 K": [2.2, 2.2, 2.2, 2.3], "900 K": [2.3, 2.3, 2.3, 2.3]}, "highest_power_factor_over_relaxation_time_1e10_W_per_m_K2_s": {"300 K": 5.1, "600 K": 17, "900 K": 26}, "doping_at_that_power_factor_per_cm3": {"300 K": 1e+21, "600 K": 1e+21, "900 K": 1e+21}, "seebeck_coefficient_at_that_power_factor_microvolt_per_K": {"300 K": 21, "600 K": 40, "900 K": 49}, "overlap_of_these_bands_eV": 0.55}, "ground_state": {"method": "r²SCAN", "program": "dft", "energy_above_hull_meV_per_atom": 37, "magnetic_order": "none"}, "notes_on_the_results": {"notes": ["The undoped crystal's own electrons and holes change the coefficient by 10 μV/K or more up to 10²¹ per cm³ at 300 K, up to 10²¹ at 600 K and up to 10²¹ at 900 K, and the second set's often at heavier doping and lower temperature too. Those values hang on the overlap, and on giving electrons and holes the same relaxation time. r²SCAN can close a real gap. HSE06 gives these bands no gap.", "The bands have an overlap of 0.55 eV, against an overlap of 0.57 eV without spin–orbit coupling. A narrow gap or an overlap can change much with the method, and these results with it.", "Within 0.3 eV of their top, the valence bands have maxima at Γ (one valley, shared by 2 bands) and at Γ (one valley, 0.20 eV lower).", "If the real crystal has a gap, even HSE06 may leave it too narrow or closed, since the structure was relaxed without one, which can move the bonds that set it.", "The undoped values hang on the overlap, and the coefficient above all on the assumption that electrons and holes have the same relaxation time. At 600 and 900 K the two sets disagree even in its sign, so the bands alone don't settle it.", "The highest power factor is sought among the dopings of 10¹⁷ to 10²¹ per cm³ that give the coefficient the carriers' own sign, and leave the Fermi level within 0.5 eV of the overlap. At 300, 600 and 900 K it is still rising at one of those limits. At 300, 600 and 900 K its coefficient is under 100 μV/K in size, so the carriers' own conduction of heat would leave a poor thermoelectric.", "The remaining notes are on the crystal's structure and ground state.", "Another structure of this formula, one built by analogy with a form of Cu₃SbS₄, in space group I-42m, lies 14 meV per atom below the crystal."]}, "run_times": {"this_property": ["r²SCAN+SOC single point with band energies, 4 runs (8 atoms, 500 k-points): from 9 s (bands at 19 k-points) to 57 s (bands at 255 k-points) on 16 vCPUs (AMD EPYC), summing to 2.4 min.", "BoltzTraP2, band interpolation and Boltzmann transport (8 atoms, 14 bands, 583 irreducible k-points): 11 s on 4 vCPUs (AMD EPYC).", "BoltzTraP2, band interpolation and search for valleys (8 atoms, 14 bands, 583 irreducible k-points): 24 s on 4 vCPUs (Intel Xeon).", "Together these used 40 vCPU-minutes."]}}